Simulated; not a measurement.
{"formula": "Y4Rh2Ir", "space_group": "R-3m", "property": "electric field gradients and quadrupole couplings", "method": {"name": "r²SCAN", "program": "dft", "known_error": "In our tests on 74 crystals, 83 quadrupole couplings of various elements lay typically 10% from the measured ones, and within 25% four times in five, though small ones can be far off."}, "notes": ["Spin–orbit coupling is left out, which can move the gradients at and beside Ir. In our tests it moved some heavy elements' by next to nothing, and Bi's in Bi₂Se₃ by over half."], "caution": "Some of these results are doubtful; see the notes after them.", "values": {"sites": null}, "structure": {"cell": {"a": 4.798, "c": 23.76}, "sites": [["Y", "6c", 0, 0, 0.1246], ["Y", "6c", 0, 0, 0.3753], ["Rh", "6c", 0, 0, 0.2506], ["Ir", "3a", 0, 0, 0]], "relaxed_in": "r²SCAN", "starting_structure": "a calculated one from the Alexandria database"}, "ground_state": {"method": "r²SCAN", "program": "dft", "energy_above_hull_meV_per_atom": 44, "magnetic_order": "none"}, "notes_on_the_results": {"notes": ["The gradients are for atoms at rest. Vzz is the tensor's principal value of largest size, in 10²¹ V/m², and η its asymmetry. C_Q is the size of eQVzz/h, for ¹⁹¹Ir, which has spin 3/2 and Q = +816 mb (Stone, IAEA, INDC(NDS)-0833, 2021). A site's number counts its element's sites in the structure's order. None is given as a value, since a gradient at Ir didn't settle.", "The gradient at Ir didn't settle, since its Vzz of about −0.86 changes by 0.30 on a coarser mesh of k-points.", "Vzz at other sites: Y1 −5.93, Y2 +5.22, Rh −2.04.", "At another element's site that isn't called unsure, a coarser mesh of k-points may change the gradient by up to a quarter, or by 0.04 × 10²¹ V/m² where it is small."]}, "run_times": {"this_property": ["r²SCAN single point with electric field gradients (7 atoms, 2,916 k-points, 800 eV cutoff): 44 s on 16 vCPUs (AMD EPYC).", "r²SCAN single point with electric field gradients (7 atoms, 1,323 k-points, 800 eV cutoff): 70 s on 4 vCPUs (AMD EPYC).", "Together these used 16 vCPU-minutes."]}}